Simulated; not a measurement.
{"formula": "BaTiO3", "space_group": "Pm-3m", "property": "the bulk modulus, at the volume where the RPA's energy is least", "method": {"name": "the RPA on the bulk modulus, starting from the crystal as relaxed in r²SCAN", "program": "VASP 6.6.1; our DFT code", "by_quantity": ["bulk modulus: RPA"], "in_general": "Exact exchange plus correlation in the random-phase approximation (RPA), on r²SCAN's orbitals, at five volumes, without vibrations. The ground state's own method gives the curve's shape. Against measurements listed by Goldzak et al. (2022) and Levämäki et al. (2014), it missed on average by 2% for seven simple insulators, 4% for ten nonmagnetic transition metals and 7% for five soft metals. r²SCAN missed by 3, 8 and 6%. VASP gives the exchange and correlation energies, or our DFT code for a soft metal, and in a check the other repeats them. Our own scripts choose the cells, combine and extrapolate the runs, and fit the curve.", "caveats": ["The error is judged from the energies' scatter and their changes with the settings, and from the error of the volume, on which a modulus depends steeply. It leaves out the RPA's own error."]}, "notes": ["VASP calculated the energy by the RPA, with exact exchange, on r²SCAN's orbitals, at 10.43, 11.53, 12.74, 14.08 and 15.57 Å³ per atom.", "The error is judged from the energies' scatter and their changes with the settings, and from the error of the volume, on which a modulus depends steeply. It leaves out the RPA's own error. The calculations went as far as 64 k-points."], "values": {"bulk_modulus_by_the_RPA_in_GPa": 179}, "structure": {"cell": {"a": 3.994}, "sites": [["Ba", "1a", 0, 0, 0], ["Ti", "1b", 0.5, 0.5, 0.5], ["O", "3c", 0, 0.5, 0.5]], "relaxed_in": "r²SCAN", "starting_structure": "a calculated one from the Materials Project"}, "notes_on_the_results": {"notes": ["Bulk modulus by the RPA: 179 ± 8 GPa, at zero pressure and without vibrations. That is at 12.70 Å³ per atom, where its energy is least.", "From the same cells r²SCAN gives 181 GPa, at its own 12.74 Å³ per atom. The two methods' own moduli differ by no more than the error, so this doesn't settle which is the larger.", "At those volumes the RPA's energy lies 323, 73, 0, 70 and 250 meV per atom above the lowest of them, and r²SCAN's figures are 339, 78, 0, 66 and 244.", "r²SCAN's curve is scaled and tilted to fit the RPA's energies, which scatter about it by 1.0 meV per atom. The symmetry is kept, so nothing here tests whether the crystal is stable."], "on_the_method": {"uncertainty_of_the_calculation": {"bulk modulus": "7 GPa"}}}, "run_times": {"this_calculation": ["Our DFT code, r²SCAN relaxation in a fixed cell, 5 runs (5 atoms, 686 k-points, 1 step): 3 to 5 s each on 4 vCPUs, summing to 18 s."]}}